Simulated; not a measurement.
{"formula": "Ca8Ir2Pt", "space_group": "Cm", "property": "relaxed structure and formation energy", "method": {"name": "r²SCAN", "program": "our DFT code", "known_error": "On alloys and other crystals with few anions or none in our tests, it missed measured formation enthalpies by 0.05 eV per atom and volumes by 1.5% on average. Its competing phases and elements may have used any of our builds. Put on one zero, their energies agreed within 0.13 meV per atom in nine of ten, but about one magnetic run in fifty ended in another state."}, "notes": ["A learned potential took the relaxation's first steps, and DFT finished it. No distortion of lower symmetry was looked for, except any that an order of spins or orbitals brings, so the crystal may be unstable against one.", "The values with spin–orbit coupling rest on a further run, with no atom moved. All the others leave it out. In our tests on six compounds, our DFT code and VASP differed by 0.01 eV per atom on average in the coupling's effect on the formation energy.", "The hull is built from a list of measured and predicted phases of these elements, in the same method. Most of those were relaxed by a learned potential and then loosely by DFT, which in a few left the potential's cell as it was.", "In our tests the cohesive energies of 22 transition metals missed by 0.4 eV per atom on average, and a compound carries its elements' errors in proportion.", "The states at the Fermi level are averaged over about 0.1 eV.", "A label such as Ca1 counts that element's sites, in the structure's order.", "The formation energy is relative to fcc Ca, fcc Ir and fcc Pt.", "Our list of phases has no other structure of this formula, so none was compared."], "values": {"formation_energy_eV_per_atom": -0.389, "energy_above_hull_meV_per_atom": 77, "cohesive_energy_eV_per_atom": 3.72, "band_gap_eV": 0.0, "states_at_fermi_level_per_eV_per_atom": 0.61, "unenhanced_sommerfeld_coefficient_mJ_per_K2_per_mol_of_atoms": 1.44, "density_g_per_cm3": 4.72, "volume_Å3_per_atom": 28.77, "magnetic_order": "none", "formation_energy_with_spin_orbit_eV_per_atom": -0.359, "band_gap_with_spin_orbit_eV": 0.0, "states_at_fermi_level_with_spin_orbit_per_eV_per_atom": 0.63, "dimensions_of_bonding": 3, "is_polar": true, "nearest_neighbours_Å": {"Ca–Ir": 2.83, "Ca–Pt": 2.99}, "neighbours": {"Ca1": "2 Ir at 3.00 Å, 1 Pt at 3.16 Å and 10 Ca at 3.44 to 4.05 Å", "Ca2": "2 Ir at 2.97 Å, 1 Pt at 3.21 Å and 6 Ca at 3.62 to 3.86 Å", "Ca3": "1 Pt at 3.02 Å, 2 Ir at 3.20 and 3.27 Å and 6 Ca at 3.49 to 3.68 Å", "Ca4": "2 Ir at 2.83 and 2.87 Å, 1 Pt at 3.05 Å and 7 Ca at 3.34 to 3.68 Å", "Ca5": "2 Ir at 2.87 and 2.89 Å, 1 Pt at 2.99 Å and 8 Ca at 3.34 to 3.79 Å", "Ir": "8 Ca at 2.83 to 3.27 Å", "Pt": "8 Ca at 2.99 to 3.21 Å"}, "lowest_mixture_of_other_formulas": [{"formula": "Ca3Ir", "space_group": "Pnma", "share_of_atoms": 0.485, "formation_energy_eV_per_atom": -0.327, "structure_is_from": "Alexandria"}, {"formula": "Ca7Pt3", "space_group": "Pnma", "share_of_atoms": 0.303, "formation_energy_eV_per_atom": -0.769, "structure_is_by_analogy": true}, {"formula": "Ca5Ir2", "space_group": "C2/c", "share_of_atoms": 0.212, "formation_energy_eV_per_atom": -0.347, "structure_is_from": "Alexandria"}], "energy_above_that_mixture_meV_per_atom": 77}, "structure": {"cell": {"a": 8.684, "b": 12.777, "c": 5.992, "beta": 107.79}, "sites": [["Ca", "2a", 0, 0, 0], ["Ca", "2a", 0.2744, 0, 0.5994], ["Ca", "4b", 0.1286, 0.2795, 0.7899], ["Ca", "4b", 0.3373, 0.3662, 0.3735], ["Ca", "4b", 0.4333, 0.1355, 0.1876], ["Ir", "4b", 0.1413, 0.1849, 0.3021], ["Pt", "2a", 0.6299, 0, 0.9708]], "relaxed_in": "r²SCAN", "before_relaxation": {"source": "a calculated one from the Alexandria database", "space_group": "Cm", "cell": {"a": 8.759, "b": 12.857, "c": 5.954, "beta": 107.63}, "sites": [["Ca", "2a", 0, 0, 0], ["Ca", "2a", 0.2724, 0, 0.603], ["Ca", "4b", 0.1282, 0.2777, 0.7935], ["Ca", "4b", 0.3359, 0.3668, 0.3762], ["Ca", "4b", 0.4328, 0.1346, 0.1918], ["Ir", "4b", 0.1395, 0.1848, 0.3035], ["Pt", "2a", 0.629, 0, 0.9685]]}}, "notes_on_the_results": {"notes": ["No lower state came from starting with parallel or opposed spins."]}, "run_times": {"relaxation_and_ground_state": ["The learned potential PET-MAD, first guess at the structure, which DFT may not use (11 atoms): 25 s on 4 vCPUs (AMD EPYC).", "Our DFT code, r²SCAN single point, 2 runs (11 atoms): 33 s (120 k-points, light settings) and 41 s (30 k-points, spin-polarised) on 4 vCPUs (AMD EPYC).", "Our DFT code, r²SCAN single point, 12 runs (11 atoms): from 14 s to 46 s (both of those: 120 k-points, spin-polarised, light settings) on 16 vCPUs, summing to 4.6 min.", "Our DFT code, r²SCAN relaxation (11 atoms, 135 k-points, 5 steps): 25 s on 16 vCPUs (AMD EPYC).", "Our DFT code, r²SCAN single point with band energies (11 atoms, 150 k-points, bands at 230 k-points): 42 s on 16 vCPUs (AMD EPYC).", "Our DFT code, r²SCAN single point with density of states (11 atoms, 75 k-points, 600-point k-mesh for the density of states): 26 s on 16 vCPUs (AMD EPYC).", "Our DFT code, r²SCAN+SOC single point with density of states (11 atoms, 75 k-points, 600-point k-mesh for the density of states): 92 s on 16 vCPUs (AMD EPYC).", "Together these used 2.2 vCPU-hours."]}}